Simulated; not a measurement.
{"formula": "HfNiCuZn", "space_group": "F-43m", "property": "plasma frequency and Fermi velocity", "method": {"name": "r²SCAN", "program": "The DFT code and BoltzTraP2 26.3.1", "known_error": "In our tests on 28 metals, its plasma frequencies missed the measured ones by 13% in the median and were mostly too high, most of all in the magnets Fe and FeSn, at 1.7 and 2.6 times the measured."}, "notes": ["BoltzTraP2 interpolated the bands from 120 irreducible k-points. The sums over the Fermi surface are at 300 K, without spin–orbit coupling. The plasma frequency is Drude's, unscreened. All electrons are taken to have one mean free path λ, which isn't calculated. Correlations that make electrons heavier are left out."], "values": {"plasma_frequency_eV": 4.88, "rms_fermi_velocity_1e5_m_per_s": 4.52, "resistivity_times_mean_free_path_1e-16_ohm_m2": 9.83}, "structure": {"cell": {"a": 6.069}, "sites": [["Hf", "4a", 0, 0, 0], ["Ni", "4c", 0.25, 0.25, 0.25], ["Cu", "4d", 0.75, 0.75, 0.75], ["Zn", "4b", 0.5, 0.5, 0.5]], "relaxed_in": "r²SCAN", "starting_structure": "a calculated one from the Open Quantum Materials Database"}, "ground_state": {"method": "r²SCAN", "program": "dft", "energy_above_hull_meV_per_atom": 53, "magnetic_order": "none"}, "notes_on_the_results": {"notes": ["On their own k-mesh, these sums have 0.62 states per eV and atom at the Fermi level."]}, "run_times": {"this_property": ["r²SCAN single point with band energies, 3 runs (4 atoms, 9×9×9 k-mesh): from 9 s (bands at 56 k-points) to 21 s (bands at 320 k-points) on 4 vCPUs (AMD EPYC), summing to 42 s.", "BoltzTraP2, band interpolation and Boltzmann transport, 2 runs (4 atoms, 4 bands): 7 s (56 irreducible k-points) and 7 s (120 irreducible k-points) on 4 vCPUs (Intel Xeon).", "Together these used 3.7 vCPU-minutes."]}}